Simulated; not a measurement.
{"material": "Hf0.5Zr0.5O2 with Mn on 9.38% of the cation sites and compensating vacancies on 4.69% of the O sites, stress-free", "wanted": "its permittivity, stiffness and piezoelectric constants", "series": ["Hf0.5Zr0.5O2 with 3 X on cation sites and 3 anion vacancies, in a cell of 32 formula units, stress-free: the element X changes", "Hf0.5Zr0.5O2 with n Mn on cation sites and n anion vacancies, in a cell of 32 formula units, stress-free: the number n changes", "Fluorite oxides with 3 Mn on cation sites and 3 anion vacancies, in a cell of 32 formula units, stress-free: the host changes"], "method": "Plane-wave PAW DFT in our DFT code, at 0 K, in a neutral periodic cell of 32 formula units, Zr15Hf14Mn3O61, with a smooth cutoff centred at 570 eV (510 in HSE06). Structures were searched with the learned potential PET-MAD, and relaxed on the forces of r²SCAN+rVV10. The cations are in one fixed quasi-random arrangement. Vacancies and guest anions are on the lowest sites that a search of each stress-free phase found. The search for the tetragonal phase leans against forms in which Hf and Zr lose their eighth bond, so such a form can lie lower. The cell's edges are relaxed and its angles held, but for the monoclinic one. The moments of Mn start high and parallel, and there is no Hubbard U. Values in r²SCAN, PBEsol, LDA and HSE06 are each relaxed again in that functional, on its own lattice. Gaps are between the last filled and the first empty level on four k-points that include Γ, after a search for lower electronic states. Optical permittivities and Born charges are by perturbation theory, on k-points that our DFT code refines. The ions' harmonic response, the stiffness and the Berry phases are by finite differences on the k-point (¼, ¼, ¼), and in HSE06 on those four points.", "definitions": "Permittivities are relative and at fixed strain, stiffnesses are at fixed field, and piezoelectric constants are the proper ones. All are those of one domain, with no part from moving walls, hopping defects or a change of phase. Axes 1, 2 and 3 are x, y and z, which lie along or near each cell's a, b and c. In the polar phase a is the long axis, and c points along the polarisation as counted from the fluorite structure. The tetragonal phase has a cell like the fluorite's, and its fourfold axis is that of its largest shift, which is usually a. d33f is along c, with the plane across it clamped. A mean is a third of the trace. The effective polar frequency is that at which one vibration with all the Born charges' strength would give the ions' part of the permittivity. The shifts are means along axis 3, for a field or a strain along it, and linearity is tested only there. Coordinations are Hoppe's effective ones.", "known_errors": ["Mean errors of r²SCAN+rVV10 against measurements at room temperature, with marks that were set beforehand: monoclinic and polar fluorites' static permittivity, 17% on 4 values (mark 25%); bulk yttria-stabilised zirconia's static permittivity, 21% on 4 values (mark 20%) and 44% on 1 change with doping, which misses; doped tetragonal and cubic films' static permittivity, 41% on 6 values (mark 25%), which misses; yttria-stabilised zirconia's optical permittivity, 9% on 1 value (mark 10%).", "For HfO2 and its alloys alone, the sizes were off by these amounts: static permittivity −31 to +145% (8 values).", "For ZrO2 and its alloys alone, the sizes were off by these amounts: static permittivity −11 to +27% (6 values); optical permittivity +9% (1 value).", "Laboratories differ by up to about half on these permittivities. Stiffnesses, piezoelectric constants, strained films and uncompensated vacancies weren't checked against measurements.", "Against denser k-meshes, in one or two doped cells, the semilocal permittivities, stiffnesses and e33 moved by 0.2% at most, and the shears' e by under 2%, but the one k-point splits tetragonal HfO2's two equal principal values by up to 6%.", "In 16 polar cells VASP, along our DFT code's patterns of shifts, differed on average by 2.9% in the ions' part of ε33, 3.7% in e33 and 0.6% in C33.", "In 3 doped hafnias, the standard deviation between two or three quasi-random arrangements was 0 to 2% in the monoclinic phase's mean static permittivity, 1 to 5% in the polar one's, 18 to 39% in the tetragonal one's and 7 to 43% in e33.", "In 5 doped zirconias, the standard deviation between two or three quasi-random arrangements was 0 to 1% in the monoclinic phase's mean static permittivity, 1 to 10% in the polar one's, 2 to 7% in the tetragonal one's and 3 to 32% in e33."], "doubts": ["Some of these results are doubtful; see the notes after them."], "phases": {"polar orthorhombic (Pca2₁)": {"mean_static_permittivity": {"r²SCAN+rVV10": 24.5, "r²SCAN": 24.9, "PBEsol": 25.8, "LDA": 25.4, "HSE06": 24.5}, "static_permittivity_11_22_33": {"r²SCAN+rVV10": [20.6, 24.7, 28.3], "r²SCAN": [20.9, 25.5, 28.3], "PBEsol": [21.8, 26.8, 28.9], "LDA": [21.0, 25.6, 29.4], "HSE06": [20.5, 24.6, 28.5]}, "mean_optical_permittivity": {"r²SCAN+rVV10": 4.86, "r²SCAN": 4.82, "PBEsol": 5.38, "LDA": 5.46, "HSE06": 4.46}, "e33_C_per_m2": {"r²SCAN+rVV10": -1.11, "r²SCAN": -0.94, "PBEsol": -1.05, "LDA": -1.26, "HSE06": -0.79}, "e31_C_per_m2": {"r²SCAN+rVV10": -0.22, "r²SCAN": -0.49, "PBEsol": -0.24, "LDA": 0.24, "HSE06": -0.26}, "e32_C_per_m2": {"r²SCAN+rVV10": -1.24, "r²SCAN": -1.16, "PBEsol": -1.12, "LDA": -1.19, "HSE06": -1.09}, "e15_C_per_m2": {"r²SCAN+rVV10": 0.13, "r²SCAN": 0.06, "PBEsol": 0.1, "LDA": 0.25, "HSE06": 0.12}, "e24_C_per_m2": {"r²SCAN+rVV10": 0.78, "r²SCAN": 0.77, "PBEsol": 0.84, "LDA": 0.93, "HSE06": 0.74}, "d33_pm_per_V": {"r²SCAN+rVV10": -2.4, "r²SCAN": -1.7, "PBEsol": -2.4, "LDA": -3.4, "HSE06": -1.4}, "d31_pm_per_V": {"r²SCAN+rVV10": 2.0, "r²SCAN": 0.4, "PBEsol": 1.8, "LDA": 4.7, "HSE06": 1.3}, "d32_pm_per_V": {"r²SCAN+rVV10": -3.4, "r²SCAN": -2.8, "PBEsol": -3.0, "LDA": -4.0, "HSE06": -3.0}, "d15_pm_per_V": {"r²SCAN+rVV10": 2.4, "r²SCAN": 1.2, "PBEsol": 1.9, "LDA": 5.1, "HSE06": 2.4}, "d24_pm_per_V": {"r²SCAN+rVV10": 12.3, "r²SCAN": 12.2, "PBEsol": 14.8, "LDA": 16.6, "HSE06": 11.9}, "d33f_pm_per_V": {"r²SCAN+rVV10": -2.97, "r²SCAN": -2.54, "PBEsol": -2.95, "LDA": -3.25, "HSE06": -2.02}, "C11_C22_C33_GPa": {"r²SCAN+rVV10": [329, 361, 358], "r²SCAN": [317, 358, 358], "PBEsol": [313, 342, 341], "LDA": [336, 363, 357], "HSE06": [311, 367, 368]}, "C23_C13_C12_GPa": {"r²SCAN+rVV10": [124, 111, 140], "r²SCAN": [122, 104, 130], "PBEsol": [119, 109, 133], "LDA": [128, 122, 151], "HSE06": [122, 100, 128]}, "C44_C55_C66_GPa": {"r²SCAN+rVV10": [68, 65, 90], "r²SCAN": [67, 62, 87], "PBEsol": [62, 62, 85], "LDA": [64, 63, 91], "HSE06": [68, 59, 85]}, "Hill_bulk_and_shear_moduli_GPa": {"r²SCAN+rVV10": [198, 86], "r²SCAN": [192, 85], "PBEsol": [189, 81], "LDA": [204, 83], "HSE06": [191, 84]}, "gap_eV": {"r²SCAN+rVV10": 1.62, "r²SCAN": 1.76, "PBEsol": 0.87, "LDA": 0.45, "HSE06": 3.46}, "lattice_constants_A": {"r²SCAN+rVV10": [5.213, 5.048, 5.077], "r²SCAN": [5.23, 5.06, 5.091], "PBEsol": [5.207, 5.04, 5.068], "LDA": [5.156, 5.001, 5.025], "HSE06": [5.221, 5.057, 5.088]}, "what_explains_them_in_r²SCAN+rVV10": {"volume_per_cation_site_A3": 33.4, "density_g_per_cm3": 7.781, "by_element": {"Mn": {"coordination": 5.2, "bond_A": 2.155, "bader_charge_e": 1.52, "mean_born_charge_e": 2.47, "shift_against_O_pm_per_MV_per_cm": 1.39, "shift_against_O_pm_per_percent_of_strain": -1.27}, "Hf": {"coordination": 6.4, "bond_A": 2.116, "bader_charge_e": 2.71, "mean_born_charge_e": 5.16, "shift_against_O_pm_per_MV_per_cm": 1.06, "shift_against_O_pm_per_percent_of_strain": -0.88}, "Zr": {"coordination": 6.6, "bond_A": 2.14, "bader_charge_e": 2.69, "mean_born_charge_e": 5.3, "shift_against_O_pm_per_MV_per_cm": 0.97, "shift_against_O_pm_per_percent_of_strain": -0.82}, "O": {"coordination": 3.4, "bond_A": 2.131, "bader_charge_e": -1.36, "mean_born_charge_e": -2.61}}, "largest_shear_stress_that_the_held_shape_leaves_GPa": 1.3, "anions'_mean_polar_shift_A": 0.239, "moment_muB": 15.0, "vacancies'_and_guest_anions'_sites": [{"what": "anion vacancy", "bonded_sites": ["Hf", "Hf", "Mn"], "nearest_dopant_A": 2.2, "nearest_vacancy_A": 2.8}, {"what": "anion vacancy", "bonded_sites": ["Hf", "Mn", "Zr"], "nearest_dopant_A": 2.0, "nearest_vacancy_A": 3.0}, {"what": "anion vacancy", "bonded_sites": ["Hf", "Hf", "Mn", "Mn"], "nearest_dopant_A": 2.1, "nearest_vacancy_A": 2.8}], "effective_polar_frequency_per_cm": 287, "ions'_part_of_the_permittivity_33": {"linear": 23.5, "between fields of ±1 MV/cm": 23.6}, "with_the_ions_clamped": {"e33_C_per_m2": 0.53, "C33_GPa": 422}, "ions'_part_of_e33_C_per_m2": {"linear": -1.64, "between strains of ±0.5%": -1.64}}}, "tetragonal (P4₂/nmc)": {"mean_static_permittivity": {"r²SCAN+rVV10": 31.2, "r²SCAN": 35.5, "PBEsol": 36.0, "LDA": 29.2, "HSE06": 32.0}, "static_permittivity's_principal_values": {"r²SCAN+rVV10": [27.5, 30.7, 35.5], "r²SCAN": [26.2, 30.7, 49.6], "PBEsol": [27.9, 31.2, 48.8], "LDA": [25.7, 29.1, 33.0], "HSE06": [24.9, 28.7, 42.4]}, "mean_optical_permittivity": {"r²SCAN+rVV10": 4.86, "r²SCAN": 4.83, "PBEsol": 5.35, "LDA": 5.4, "HSE06": 4.48}, "Hill_bulk_and_shear_moduli_GPa": {"r²SCAN+rVV10": [196, 66]}, "gap_eV": {"r²SCAN+rVV10": 2.17, "r²SCAN": 2.31, "PBEsol": 1.44, "LDA": 1.14, "HSE06": 3.98}, "lattice_constants_A": {"r²SCAN+rVV10": [5.096, 5.104, 5.096], "r²SCAN": [5.116, 5.118, 5.109], "PBEsol": [5.094, 5.096, 5.09], "LDA": [5.048, 5.052, 5.049], "HSE06": [5.109, 5.11, 5.102]}, "share_of_Hf_and_Zr_with_eight_bonds_of_those_that_vacancies_allow": {"r²SCAN+rVV10": 0.44, "r²SCAN": 0.39, "PBEsol": 0.44, "LDA": 0.44, "HSE06": 0.39}, "what_explains_them_in_r²SCAN+rVV10": {"volume_per_cation_site_A3": 33.14, "density_g_per_cm3": 7.842, "by_element": {"Mn": {"coordination": 5.5, "bond_A": 2.202, "bader_charge_e": 1.54, "mean_born_charge_e": 2.56, "shift_against_O_pm_per_MV_per_cm": 5.53}, "Hf": {"coordination": 6.7, "bond_A": 2.13, "bader_charge_e": 2.73, "mean_born_charge_e": 5.24, "shift_against_O_pm_per_MV_per_cm": 0.7}, "Zr": {"coordination": 6.8, "bond_A": 2.153, "bader_charge_e": 2.69, "mean_born_charge_e": 5.31, "shift_against_O_pm_per_MV_per_cm": 3.08}, "O": {"coordination": 3.5, "bond_A": 2.148, "bader_charge_e": -1.36, "mean_born_charge_e": -2.64}}, "largest_shear_stress_that_the_held_shape_leaves_GPa": 1.1, "anions'_mean_tetragonal_shift_along_a_b_c_A": [0.09, 0.13, 0.02], "moment_muB": 15.0, "vacancies'_and_guest_anions'_sites": [{"what": "anion vacancy", "bonded_sites": ["Mn", "Zr", "Zr", "Zr"], "nearest_dopant_A": 2.1, "nearest_vacancy_A": 3.3}, {"what": "anion vacancy", "bonded_sites": ["Hf", "Hf", "Zr", "Zr"], "nearest_dopant_A": 4.3, "nearest_vacancy_A": 5.7}, {"what": "anion vacancy", "bonded_sites": ["Hf", "Hf", "Mn", "Zr"], "nearest_dopant_A": 2.1, "nearest_vacancy_A": 3.3}], "effective_polar_frequency_per_cm": 249, "ions'_part_of_the_permittivity_33": {"linear": 28.9, "between fields of ±1 MV/cm": 49.0}}}, "monoclinic (P2₁/c)": {"mean_static_permittivity": {"r²SCAN+rVV10": 17.9, "r²SCAN": 18.3, "PBEsol": 19.0, "LDA": 18.1, "HSE06": 17.6}, "static_permittivity's_principal_values": {"r²SCAN+rVV10": [15.8, 18.7, 19.3], "r²SCAN": [16.0, 19.1, 19.7], "PBEsol": [16.7, 19.9, 20.4], "LDA": [16.0, 18.8, 19.5], "HSE06": [15.5, 18.4, 18.9]}, "mean_optical_permittivity": {"r²SCAN+rVV10": 4.67, "r²SCAN": 4.64, "PBEsol": 5.15, "LDA": 5.23, "HSE06": 4.29}, "Hill_bulk_and_shear_moduli_GPa": {"r²SCAN+rVV10": [193, 85]}, "gap_eV": {"r²SCAN+rVV10": 1.75, "r²SCAN": 1.84, "PBEsol": 1.06, "LDA": 0.74, "HSE06": 3.43}, "lattice_constants_A": {"r²SCAN+rVV10": [5.299, 5.136, 5.15], "r²SCAN": [5.316, 5.152, 5.162], "PBEsol": [5.292, 5.131, 5.15], "LDA": [5.245, 5.088, 5.108], "HSE06": [5.309, 5.154, 5.155]}, "what_explains_them_in_r²SCAN+rVV10": {"angles_deg": [90.0, 90.0, 98.9], "volume_per_cation_site_A3": 34.61, "density_g_per_cm3": 7.508, "by_element": {"Mn": {"coordination": 5.7, "bond_A": 2.16, "bader_charge_e": 1.52, "mean_born_charge_e": 2.43, "shift_against_O_pm_per_MV_per_cm": 0.66}, "Hf": {"coordination": 6.5, "bond_A": 2.113, "bader_charge_e": 2.71, "mean_born_charge_e": 5.08, "shift_against_O_pm_per_MV_per_cm": 0.52}, "Zr": {"coordination": 6.5, "bond_A": 2.134, "bader_charge_e": 2.68, "mean_born_charge_e": 5.19, "shift_against_O_pm_per_MV_per_cm": 0.56}, "O": {"coordination": 3.4, "bond_A": 2.128, "bader_charge_e": -1.35, "mean_born_charge_e": -2.56}}, "largest_shear_stress_that_the_held_shape_leaves_GPa": 0.4, "moment_muB": 15.0, "vacancies'_and_guest_anions'_sites": [{"what": "anion vacancy", "bonded_sites": ["Hf", "Mn", "Zr"], "nearest_dopant_A": 2.0, "nearest_vacancy_A": 6.2}, {"what": "anion vacancy", "bonded_sites": ["Hf", "Mn", "Zr"], "nearest_dopant_A": 2.0, "nearest_vacancy_A": 3.9}, {"what": "anion vacancy", "bonded_sites": ["Hf", "Hf", "Mn"], "nearest_dopant_A": 2.1, "nearest_vacancy_A": 3.9}], "effective_polar_frequency_per_cm": 342, "ions'_part_of_the_permittivity_33": {"linear": 13.9, "between fields of ±1 MV/cm": 13.9}}}}, "changes": {"from": "Hf0.5Zr0.5O2, stress-free", "the polar phase's mean static permittivity": {"r²SCAN+rVV10": 1.6, "r²SCAN": 1.3, "PBEsol": 1.6, "LDA": 2.7, "HSE06": 1.8, "methods_agree_on_the_sign": "yes"}, "the polar phase's e33, in C/m²": {"r²SCAN+rVV10": 0.41, "r²SCAN": 0.43, "PBEsol": 0.39, "LDA": 0.35, "HSE06": 0.56, "methods_agree_on_the_sign": "yes"}, "the polar phase's d33 with its plane clamped, in pm/V": {"r²SCAN+rVV10": 0.91, "r²SCAN": 0.94, "PBEsol": 0.87, "LDA": 0.91, "HSE06": 1.3, "methods_agree_on_the_sign": "yes"}, "the tetragonal phase's mean static permittivity": {"r²SCAN+rVV10": -29.0, "r²SCAN": -41.8, "PBEsol": -27.4, "LDA": -17.0, "HSE06": -30.9, "methods_agree_on_the_sign": "yes"}, "the monoclinic phase's mean static permittivity": {"r²SCAN+rVV10": -0.6, "r²SCAN": -0.5, "PBEsol": -0.4, "LDA": -0.4, "HSE06": -0.5, "methods_agree_on_the_sign": "yes"}}, "r²SCAN+rVV10_structure_of_the_polar_phase": {"cell_A": [[10.427, 0.0, 0.0], [0.0, 10.095, 0.0], [0.0, 0.0, 10.153]], "fractional_positions": {"Mn": "0.9842 0.0010 0.9902; 0.7601 0.4914 0.7533; 0.4783 0.4985 0.4887", "Hf": "0.9839 0.9910 0.5065; 0.0173 0.7609 0.2539; 0.9975 0.4830 0.4937; 0.0139 0.2607 0.7482; 0.7284 0.7745 0.4966; 0.7461 0.2481 0.4847; 0.5012 0.7544 0.7364; 0.5158 0.7576 0.2473; 0.4867 0.4896 0.0038; 0.5068 0.2525 0.7572; 0.2662 0.9892 0.2484; 0.2318 0.7578 0.0028; 0.2309 0.7593 0.5043; 0.2312 0.2557 0.0013", "Zr": "0.0114 0.7569 0.7606; 0.9817 0.4881 0.9984; 0.0198 0.2504 0.2428; 0.7648 0.9875 0.7517; 0.7728 0.9931 0.2465; 0.7481 0.7622 0.0128; 0.7648 0.4917 0.2581; 0.7367 0.2562 0.0012; 0.4879 0.9887 0.9982; 0.4812 0.0028 0.5011; 0.5140 0.2639 0.2546; 0.2567 0.9886 0.7583; 0.2734 0.4914 0.7526; 0.2666 0.4933 0.2471; 0.2397 0.2606 0.4995", "O": "0.8620 0.8571 0.8756; 0.8760 0.8410 0.6244; 0.8689 0.8595 0.3785; 0.8819 0.8500 0.1330; 0.9045 0.6023 0.8340; 0.9202 0.6014 0.3493; 0.8191 0.5917 0.0858; 0.8733 0.3417 0.8747; 0.8664 0.3793 0.6157; 0.8744 0.3551 0.3700; 0.8833 0.3597 0.1260; 0.9317 0.0865 0.7903; 0.8087 0.0774 0.5626; 0.9329 0.0926 0.3299; 0.8189 0.0957 0.0764; 0.6156 0.8549 0.8684; 0.6203 0.8980 0.6196; 0.6170 0.8958 0.3746; 0.6363 0.8958 0.1225; 0.6474 0.6390 0.6341; 0.6753 0.6577 0.3387; 0.5764 0.6553 0.0732; 0.6150 0.3931 0.8625; 0.6250 0.3935 0.3951; 0.6328 0.3941 0.1288; 0.6731 0.1442 0.8317; 0.5749 0.1820 0.5762; 0.6841 0.1613 0.3170; 0.5632 0.1592 0.0723; 0.3633 0.8511 0.8733; 0.3791 0.8641 0.6239; 0.3660 0.8561 0.3772; 0.3886 0.8543 0.1234; 0.4439 0.5917 0.8305; 0.3400 0.6149 0.5911; 0.4299 0.5944 0.3093; 0.3203 0.5891 0.0667; 0.3674 0.3544 0.8781; 0.3898 0.3591 0.6295; 0.3654 0.3563 0.3713; 0.3835 0.3532 0.1239; 0.4297 0.0851 0.8206; 0.3173 0.0946 0.5749; 0.4356 0.0918 0.3223; 0.3178 0.0846 0.0674; 0.1173 0.8905 0.8800; 0.1280 0.8933 0.6280; 0.1154 0.8953 0.3806; 0.1425 0.8799 0.1373; 0.1762 0.6532 0.8279; 0.0621 0.6518 0.5807; 0.1767 0.6526 0.3370; 0.0680 0.6520 0.0823; 0.1174 0.3956 0.8727; 0.1380 0.3962 0.6238; 0.1190 0.3918 0.3715; 0.1354 0.3936 0.1224; 0.1795 0.1631 0.8189; 0.0599 0.1686 0.5632; 0.1873 0.1566 0.3205; 0.0719 0.1599 0.0721"}}, "notes_on_the_results": {"doubts": ["In LDA the polar phase's gap is under 0.6 eV, where a functional's error in the gap can weigh heavily on the responses.", "In every method the tetragonal cell has distorted with the cell's own period, and only 39 to 44% of the Hf and Zr that could have eight bonds keep them. That can halve its permittivity.", "The tetragonal phase's ions don't respond linearly to fields of ±1 MV/cm in r²SCAN+rVV10, so its linear values may hold only for much smaller ones."]}, "run_times": ["one phase's search with PET-MAD, and its r²SCAN+rVV10 relaxations in our DFT code, 6 runs (93 atoms): 1,727 to 8,325 s each on 8 vCPUs (AMD EPYC, Intel Xeon).", "r²SCAN+rVV10 relaxations and responses to fields and strains, for 3 phases, in our DFT code (93 atoms): 638 s on one H200.", "the phases relaxed again in r²SCAN, in our DFT code, with steps from PET-MAD (93 atoms): 681 s on 8 vCPUs (AMD EPYC).", "r²SCAN relaxations and responses to fields and strains, for 3 phases, in our DFT code (93 atoms): 329 s on one H200.", "the phases relaxed again in PBEsol, in our DFT code, with steps from PET-MAD (93 atoms): 383 s on 8 vCPUs (AMD EPYC).", "PBEsol relaxations and responses to fields and strains, for 3 phases, in our DFT code (93 atoms): 210 s on one H200.", "the phases relaxed again in LDA, in our DFT code, with steps from PET-MAD (93 atoms): 439 s on 8 vCPUs (AMD EPYC).", "LDA relaxations and responses to fields and strains, for 3 phases, in our DFT code (93 atoms): 176 s on one H200.", "HSE06 relaxations and responses to fields and strains, for 3 phases, in our DFT code (93 atoms): 968 s on one H200."]}